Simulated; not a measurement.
{"formula": "V5W6Mo", "space_group": "Immm", "property": "optical response and colour of a metal", "method": {"name": "r²SCAN", "program": "dft", "known_error": "In our tests on 21 metals, its reflectance near 633 nm missed the measured one by 4 percentage points in the median, but by 19 to 28 in copper, TiN and AuAl₂, and in an earlier test by 38 in VN."}, "notes": ["The spectrum is that of independent particles, without local fields or spin–orbit coupling. The free electrons' damping isn't calculated, but taken as 0.1 eV. The transitions between bands are smeared by 0.1 eV, and their lifetimes, which would smooth peaks and dips, are left out.", "A reflectance is a flat surface's at normal incidence, and the colour is that of its mirror reflection in daylight. They and ε are means over polarisations. The film is free-standing and has that mean ε, and the sunlight is AM1.5G. The sphere is far smaller than the wavelength, and a value for a range is a mean over photon energy.", "The lowest plasmon is taken as the first energy at which ε₁ rises through zero with an ε₂ under 2, or under 5 if that zero is sharp. The strongest peak of energy loss can lie far higher. Over 8 eV ε₁ often grazes zero, so the plasmon can be many eV wide, and another zero could have counted. Its energy hasn't been tested against measurement."], "values": {"unscreened_plasma_energy_of_free_electrons_eV": 6.89, "least_unscreened_plasma_energy_over_polarisations_eV": 6.69, "polarisation_of_plasmon_and_onset": "none, as they are those of the mean ε", "lowest_plasmon_eV": 16.33, "interband_onset_eV": null, "reflectance_percent": {"450 nm": 56, "550 nm": 56, "633 nm": 57, "650 nm": 57}, "permittivity_at_633_nm": {"ε1": 0.11, "ε2": 24}, "interband_ε2": {"0.5 eV": 49, "0.75 eV": 34, "1 eV": 30, "1.25 eV": 30, "1.5 eV": 29, "2 eV": 24, "3 eV": 20, "5 eV": 24}, "colour_CIELAB": {"L*": 80, "a*": 1, "b*": 1, "C*": 1}, "sunlight_absorbed_by_an_opaque_piece_percent": 35, "daylight_through_a_10_nm_film_percent": 18, "width_of_hyperbolic_range_eV": 0.0, "absorption_of_a_small_sphere_in_water_um2_per_um3": {"400 to 700 nm": 11, "700 to 1350 nm": 4.4}, "mean_interband_ε2_from_800_to_2500_nm": 32}, "structure": {"cell": {"a": 4.359, "b": 6.167, "c": 13.067}, "sites": [["V", "2a", 0, 0, 0], ["V", "4i", 0, 0, 0.3323], ["V", "4j", 0.5, 0, 0.1668], ["W", "4h", 0, 0.2529, 0.5], ["W", "8l", 0, 0.2485, 0.1677], ["Mo", "2d", 0.5, 0, 0.5]], "relaxed_in": "r²SCAN", "starting_structure": "a calculated one from the Alexandria database"}, "ground_state": {"method": "r²SCAN", "program": "dft", "energy_above_hull_meV_per_atom": 12, "magnetic_order": "none"}, "notes_on_the_results": {"notes": ["The free electrons' plasma energy is 6.89 eV (6.7 along a, 7.3 along b and 6.7 along c). The mean ε₁ first rises through zero at 1.95 eV, but with an ε₂ of 24 that is too damped to count as a plasmon. The lowest zero that is sharp, or has little loss, is the plasmon at 16.33 eV.", "Up to 8 eV, the mean ε₂ of the transitions between bands has a local peak of 24 at 5.0 eV. It is already over 1 at 0.3 eV, the lowest energy that is looked at, so no onset is given. A clear window, in which it stays under 1 just above the plasmon, is looked for only where the plasmon lies under 5 eV.", "At 633 nm, by axis, ε is 0.16 + 24i along a, −0.22 + 25i along b and 0.39 + 25i along c.", "Between 0.5 and 5 eV, a small sphere of it in water absorbs with its most prominent peak at 4.48 eV, where its cross-section for each volume is 26 μm² per μm³ and ε is −0.90 + 18i for the polarisation that absorbs most. The sphere's plasmon needs ε₁ near −3.5 and a small ε₂.", "From 4.53 eV to 4.77 eV, ε₁ is negative for one polarisation and positive for another, and that is the widest of several such stretches. But to count as hyperbolic it has to be larger in size than ε₂ in both, and no such range is 0.05 eV wide. Within that stretch it comes nearest at 4.68 eV, where ε is 0.32 + 20i along a, −0.79 + 20i along b and 0.23 + 20i along c."]}, "run_times": {"this_property": ["r²SCAN single point with independent-particle optics (12 atoms, 320 k-points, 160-point k-mesh for the optics, 198 bands, k·p interpolation between the k-points): 3.7 min on 4 vCPUs (AMD EPYC)."]}}